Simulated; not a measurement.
{"material": "PtAl", "structure_type": "B20", "space_group": "P2_13 (198)", "method": "Plane-wave PAW DFT, on a perfect, fully ordered crystal. r²SCAN, PBEsol and RPBE each relaxed it at 0 K within its space group, and searched its primitive cell for a lower electronic or magnetic state. Each keeps its own lattice. The main method is r²SCAN, whose lattice and moments any further method takes, with no such search. Spin–orbit coupling is left out unless it's named. The linearised Boltzmann equation was solved with harmonic phonons and their couplings from density-functional perturbation theory. It leaves out thermal expansion, anharmonicity, defects, and scattering by other electrons or by spins. A mean resistivity is that of the mean conductivity. A mean free path is the Fermi surface's ρλ over the resistivity, unless it's weighted by the current.", "lab_check": "This method missed its lab check. At room temperature the main method differed from the measured phonon-limited resistivities of 10 compounds by a factor of 1.6 on average (7 too low). Studies of one compound can differ by 70%. It differed from 16 less certain values, most of which include defects' resistance, by a factor of 1.9 on average (15 too low).", "conventional_cell_by_method": {"r²SCAN": {"a_A": 4.8796}, "PBEsol": {"a_A": 4.8685}, "RPBE": {"a_A": 4.9447}}, "primitive_cell_in_r²SCAN": {"vectors_A": [[4.8796, 0.0, 0.0], [0.0, 4.8796, 0.0], [0.0, 0.0, 4.8796]], "fractional_sites": [["Al", 0.8441, 0.8441, 0.8441], ["Al", 0.6559, 0.1559, 0.3441], ["Al", 0.3441, 0.6559, 0.1559], ["Al", 0.1559, 0.3441, 0.6559], ["Pt", 0.1548, 0.1548, 0.1548], ["Pt", 0.3452, 0.8452, 0.6548], ["Pt", 0.6548, 0.3452, 0.8452], ["Pt", 0.8452, 0.6548, 0.3452]]}, "by_method": {"r²SCAN": {"resistivity_uohm_cm": {"295 K": 22.5, "373 K": 28.8, "673 K": 51.5}, "at_295_K": {"mean_free_path_nm": 16.5, "current_weighted_mean_free_path_nm": 19.2}, "on_the_0_K_Fermi_surface": {"electron_phonon_coupling": 0.141, "transport_coupling": 0.145, "log_mean_phonon_meV": 14.3, "squared_plasma_energy_eV2": 8.1}}, "PBEsol": {"resistivity_uohm_cm": {"295 K": 23.7, "373 K": 30.2, "673 K": 53.1}, "at_295_K": {"mean_free_path_nm": 15.6, "current_weighted_mean_free_path_nm": 18.2}, "on_the_0_K_Fermi_surface": {"electron_phonon_coupling": 0.138, "transport_coupling": 0.141, "log_mean_phonon_meV": 13.9, "squared_plasma_energy_eV2": 7.67}}, "RPBE": {"resistivity_uohm_cm": {"295 K": 24.9, "373 K": 31.3, "673 K": 54.2}, "at_295_K": {"mean_free_path_nm": 13.3, "current_weighted_mean_free_path_nm": 15.9}, "on_the_0_K_Fermi_surface": {"electron_phonon_coupling": 0.208, "transport_coupling": 0.226, "log_mean_phonon_meV": 15.9, "squared_plasma_energy_eV2": 8.45}}, "r²SCAN with spin–orbit coupling": {"resistivity_uohm_cm": {"295 K": 29.0, "373 K": 36.7, "673 K": 62.7}, "at_295_K": {"mean_free_path_nm": 13.5, "current_weighted_mean_free_path_nm": 16.0}, "on_the_0_K_Fermi_surface": {"electron_phonon_coupling": 0.173, "transport_coupling": 0.187, "log_mean_phonon_meV": 16.3, "squared_plasma_energy_eV2": 6.79}}}, "mean_resistivity_at_295_K": {"range_across_methods_as_percent_of_their_mean": 26.0, "over_copper's_in_the_same_functional": {"r²SCAN": 13.6, "PBEsol": 14.6, "RPBE": 13.3, "r²SCAN with spin–orbit coupling": 17.5}}, "convergence_in_r²SCAN_at_295_K": {"meshes": {"electrons": [12, 12, 12], "phonons": [3, 3, 3], "scattering": [12, 12, 12]}, "compared_with": "only a scattering mesh of half the divisions", "largest_change_of_the_resistivity_along_an_axis_percent": 0.4}, "run_times": ["r²SCAN relaxation of the crystal, with a search for lower electronic states, in the DFT code (8 atoms): 69 s on 16 vCPUs (AMD EPYC).", "PBEsol relaxation of the crystal, with a search for lower electronic states, in the DFT code (8 atoms): 53 s on 32 vCPUs (Intel Xeon).", "RPBE relaxation of the crystal, with a search for lower electronic states, in the DFT code (8 atoms): 28 s on 32 vCPUs (AMD EPYC).", "r²SCAN phonons and phonon-limited resistivity, in the DFT code, 2 runs (8 atoms): 990 to 1,352 s each on 32 vCPUs (AMD EPYC).", "PBEsol phonons and phonon-limited resistivity, in the DFT code, 2 runs (8 atoms): 446 to 823 s each on 32 vCPUs (AMD EPYC).", "RPBE phonons and phonon-limited resistivity, in the DFT code, 2 runs (8 atoms): 516 to 710 s each on 32 vCPUs (AMD EPYC).", "r²SCAN with spin–orbit coupling phonons and phonon-limited resistivity, in the DFT code, 2 runs (8 atoms): 6,238 to 8,368 s each on 32 vCPUs (AMD EPYC, Intel Xeon)."]}